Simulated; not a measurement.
{"material": "amorphous Sn₆₀In₂₀W₂₀ oxide", "nominal_atomic_percent": {"In": 6.45, "O": 67.74, "Sn": 19.35, "W": 6.45}, "how_its_cells_were_made": "The learned potential PET-MAD-S 1.6 cooled 6 melts of about 99 atoms (starting temperature 3300 to 3600 K) at 73 to 79 K/ps, with its pressure corrected to DFT's, to 45% of their starting temperature, and then to 300 K in a few ps. VASP, in r²SCAN+rVV10 without spin, then relaxed each glass's atoms and volume at 0 K. Springs kept the hot anions from pairing. So fast a quench leaves more disorder than a real glass has, and the composition may really crystallise or unmix.", "cell": "Number 4 of 6. One cell's values scatter about the glass's.", "atoms_in_the_cell": {"In": 8, "O": 68, "Sn": 19, "W": 6}, "structure": {"method": "A learned potential's quench, last relaxed in r²SCAN+rVV10 by our DFT code.", "cubic_cell_side_angstrom": 11.01, "positions_angstrom": {"In": [[4.59, 9.84, 8.89], [8.13, 7.61, 6.04], [10.67, 2.18, 3.95], [2.79, 4.34, 3.33], [0.71, 7.05, 6.93], [7.27, 4.04, 6.91], [2.71, 4.52, 10.64], [6.78, 5.58, 3.9]], "O": [[9.03, 7.67, 10.65], [3.81, 0.59, 5.34], [10.68, 3.92, 5.5], [5.3, 2.25, 10.67], [6.2, 1.91, 7.0], [6.79, 0.95, 4.85], [0.75, 0.62, 2.73], [6.27, 7.23, 5.13], [7.96, 2.16, 10.83], [3.64, 3.85, 8.84], [8.9, 9.34, 2.87], [0.76, 3.96, 3.17], [4.99, 5.35, 2.83], [5.37, 9.76, 6.75], [10.43, 9.22, 8.53], [4.14, 2.58, 3.61], [6.36, 3.73, 8.78], [6.56, 3.6, 1.65], [10.44, 2.4, 1.06], [2.44, 6.1, 2.17], [0.1, 0.31, 10.02], [1.78, 2.55, 10.47], [1.58, 1.82, 4.95], [0.83, 6.51, 4.81], [1.22, 5.9, 10.62], [5.55, 7.92, 1.52], [8.75, 10.87, 7.73], [10.33, 3.12, 9.28], [2.11, 5.68, 7.69], [9.98, 0.4, 5.02], [8.3, 10.37, 10.96], [7.62, 6.51, 2.08], [0.78, 9.6, 4.94], [6.48, 0.95, 1.9], [8.97, 2.91, 7.16], [3.91, 7.54, 3.56], [7.64, 5.99, 7.43], [8.78, 4.5, 0.43], [1.06, 10.88, 7.5], [0.7, 8.4, 2.61], [1.18, 2.81, 7.46], [2.98, 9.79, 3.35], [4.43, 5.7, 0.16], [3.23, 4.98, 5.29], [1.73, 8.28, 8.34], [6.21, 0.32, 8.91], [10.49, 5.42, 7.71], [5.0, 5.71, 7.33], [3.63, 0.8, 8.22], [8.95, 1.03, 2.84], [8.74, 6.04, 4.64], [0.56, 8.81, 10.86], [10.31, 6.28, 1.81], [4.75, 7.84, 9.17], [10.08, 8.18, 6.31], [7.83, 9.67, 5.4], [3.3, 3.54, 1.41], [3.06, 8.28, 5.89], [3.13, 8.18, 1.01], [2.74, 10.21, 9.91], [7.43, 8.46, 8.21], [3.87, 2.91, 6.62], [5.65, 9.78, 3.46], [6.32, 3.9, 5.09], [3.67, 0.68, 1.85], [9.13, 3.7, 3.31], [5.21, 10.2, 0.05], [7.07, 5.93, 10.37]], "Sn": [[6.99, 10.97, 6.77], [6.88, 3.94, 10.65], [4.84, 2.33, 1.69], [7.52, 10.65, 3.52], [10.65, 10.08, 3.33], [8.46, 2.61, 1.78], [6.3, 6.82, 8.69], [4.35, 9.69, 1.78], [4.86, 8.65, 5.07], [8.71, 9.38, 9.38], [1.22, 7.28, 1.0], [10.43, 5.3, 3.85], [10.39, 10.18, 6.55], [2.02, 8.1, 4.17], [6.71, 0.5, 10.89], [5.23, 2.16, 5.21], [2.62, 0.71, 3.61], [2.36, 1.25, 6.74], [4.93, 2.22, 8.62]], "W": [[4.33, 6.65, 1.7], [3.5, 4.81, 7.06], [1.17, 9.62, 9.36], [10.59, 3.7, 7.31], [0.11, 2.05, 10.47], [8.76, 6.32, 0.78]]}}, "density": {"method": "The volume that VASP's r²SCAN+rVV10 gave after the learned potential's quench.", "known_error": "It was 4% from the measured density (root mean square) in 45 oxide glasses and dense films.", "g_per_cm3": 6.68}, "thermal_conductivity": {"method": "Calculated by the harmonic theory of Allen and Feldman, in r²SCAN+rVV10 without spin, by our plane-wave PAW DFT code. That relaxed the cell's atoms again at its volume, to 0.003 eV/Å, and found its force constants by perturbation theory, at 500 eV and Γ. They were interpolated to 4×4×4 wavevectors, with the long-ranged forces of the Born charges. A mode's diffusivity sums its couplings to the others by the heat flux, and we gave that sum's delta function a Gaussian's standard deviation of 1.1 meV, which is four spacings of the lower half of the modes. The modes have Bose–Einstein statistics, and the structure is frozen at every temperature. Anharmonicity, the long free paths of sound waves, any electrons' heat and a film's interfaces are left out.", "known_error": "It usually reads low, and it failed its check on films. For about 55 bulk oxide glasses at room temperature, it gave a median 0.8 of the measured value, and 0.65 to 1.1 for eight in ten. About a quarter of those were measured as diffusivities, which we multiplied by our own heat capacities. For 19 oxide and nitride films the median was 0.8 too, but that range was 0.5 to 1.6, and it predicted the changes between one laboratory's films no better than assuming none. In–Zn and In–Ga–Zn oxides read 0.45 to 0.75, and no oxide of Hf or Zr could be checked. Other temperatures are nearly unchecked, and the cold values can be much lower still, as Si₃N₄'s was at 100 K.", "at_300_k_w_per_m_k": 0.679, "along_x_y_and_z_at_300_k_w_per_m_k": [0.692, 0.664, 0.68], "by_temperature_w_per_m_k": {"100 K": 0.381, "150 K": 0.499, "200 K": 0.581, "250 K": 0.638, "300 K": 0.679, "400 K": 0.729, "500 K": 0.757, "600 K": 0.774}}, "dielectric_response": {"method": "Perturbation theory in r²SCAN+rVV10 by our DFT code, on a shifted 2×2×2 mesh, with the ions' part from the harmonic modes at Γ. One soft mode can dominate that part in a cell.", "known_error": "These weren't themselves checked against measurements. In 356 oxide cells both constants were a median 2% above those of a method in VASP, whose static constant erred by about 25% against measured oxides. That one was 1.6 to 1.8 times too high for five of nine films with much La or Zr, and only 0.4 to 0.6 of the four highest measured constants, those of Nb₂O₅, SrTa₂O₆, LaLuO₃ and a bismuth borate.", "electronic_dielectric_constant": 4.21, "static_dielectric_constant": 14.5, "mean_born_charges_e": {"In": 3.56, "O": -2.05, "Sn": 4.14, "W": 5.4}}, "run_times": ["r²SCAN+rVV10 relaxation, perturbation theory with a field and Allen–Feldman sums in our DFT code (101 atoms): 638 s on 16 vCPUs (AMD EPYC)."]}